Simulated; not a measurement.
{"formula": "PbBi6O12", "space_group": "R-3", "property": "plasma frequency and Fermi velocity", "method": {"name": "r²SCAN", "program": "The DFT code and BoltzTraP2 26.3.1", "known_error": "In our tests on 28 metals, its plasma frequencies missed the measured ones by 13% in the median and were mostly too high, most of all in the magnets Fe and FeSn, at 1.7 and 2.6 times the measured."}, "notes": ["BoltzTraP2 interpolated the bands from 3102 irreducible k-points. The sums over the Fermi surface are at 300 K, without spin–orbit coupling. The plasma frequency is Drude's, unscreened. All electrons are taken to have one mean free path λ, which isn't calculated. Correlations that make electrons heavier are left out.", "These are the figures of the magnetic order that is given, and can change much with that order.", "The remaining notes are on the crystal's structure and ground state.", "Without a U, r²SCAN can turn an insulating oxide or halide with moments into a metal.", "r²SCAN can give a metal moments that are too large, or that the real one lacks, and can choose the wrong order."], "caution": "The crystal's structure or ground state is in some doubt; see the notes after the results.", "structure": {"cell": {"a": 10.296, "c": 9.598}, "sites": [["Pb", "3a", 0, 0, 0], ["Bi", "18f", 0.0456, 0.247, 0.6604], ["O", "18f", 0.0374, 0.2064, 0.3837], ["O", "18f", 0.041, 0.1984, 0.8837]], "relaxed_in": "r²SCAN", "starting_structure": "a calculated one from the Alexandria database"}, "values": {"plasma_frequency_eV": 0.93, "rms_fermi_velocity_1e5_m_per_s": 1.06, "resistivity_times_mean_free_path_1e-16_ohm_m2": 66.6, "lowest_plasma_frequency_eV": 0.92, "highest_plasma_frequency_eV": 0.93, "resistivity_times_mean_free_path_along_best_axis_1e-16_ohm_m2": 65.0, "resistivity_times_mean_free_path_along_worst_axis_1e-16_ohm_m2": 67.4, "spin_polarisation_of_current_percent": -85}, "ground_state": {"method": "r²SCAN", "program": "dft", "energy_above_hull_meV_per_atom": 87, "magnetic_order": "ferromagnetic", "kind_of_order_is_decided_in_this_method": false}, "notes_on_the_results": {"notes": ["The plasma frequency is 0.92 eV in the ab plane and 0.93 along c, with a root mean square of 0.93.", "The resistivity times λ is 67.4 × 10⁻¹⁶ Ω m² in the ab plane and 65.0 along c, with a harmonic mean of 66.6.", "The mean plasma frequency is 0.25 eV for the majority spin and 0.89 eV for the minority spin, which add in squares. In these sums the two spins have 0.06 and 0.39 states per eV and atom, with root-mean-square velocities of 0.77 and 1.10 × 10⁵ m/s. With one relaxation time, the current's spin polarisation is 85%, in favour of the minority spin.", "The remaining notes are on the crystal's structure and ground state.", "The magnetic order is undecided, since the lowest states are too close to rank with confidence.", "The ground state's Fermi level lies about 0.3 eV below a gap of about 1.9 eV, with 2 holes between them for every 19 atoms.", "By the formula's charges, its Bi has a partly filled s shell, so in the real crystal those ions may split into two valences, and have no moments. In our tests the lowest forms of BaBiO₃, SrBiO₃ and BiO₂ had two Bi sites and no moments."]}, "run_times": {"this_property": ["r²SCAN single point with band energies, 15 runs (19 atoms, 325 k-points, spin-polarised): from 20 s (bands at 138 k-points) to 3.2 min (bands at 517 k-points) on 16 vCPUs, summing to 26 min.", "BoltzTraP2, band interpolation and Boltzmann transport, 5 runs (19 atoms, 10 bands): from 6 s (50 irreducible k-points) to 78 s (3,102 irreducible k-points) on 4 vCPUs (Intel Xeon), summing to 1.8 min.", "Together these used 7.1 vCPU-hours."]}}